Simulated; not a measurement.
{"formula": "Ca2SnGe2", "space_group": "P4/mbm", "property": "electric field gradients and quadrupole couplings", "method": {"name": "r²SCAN", "program": "dft", "known_error": "In our tests on 74 crystals, 83 quadrupole couplings of various elements lay typically 10% from the measured ones, and within 25% four times in five, though small ones can be far off."}, "notes": ["The gradients are for atoms at rest. Vzz is the tensor's principal value of largest size. A coupling is the size of eQVzz/h, for the isotope's tabulated quadrupole moment Q (Stone, IAEA, INDC(NDS)-0833, 2021).", "Spin–orbit coupling is left out, which can move the gradients at and beside Sn. In our tests it moved some heavy elements' by next to nothing, and Bi's in Bi₂Se₃ by over half."], "caution": "Some of these results are doubtful; see the notes after them.", "structure": {"cell": {"a": 7.415, "c": 4.457}, "sites": [["Ca", "4g", 0.1772, 0.6772, 0], ["Sn", "2b", 0, 0, 0.5], ["Ge", "4h", 0.381, 0.881, 0.5]], "relaxed_in": "r²SCAN", "starting_structure": "a calculated one from the Materials Project"}, "values": {"sites": {"Ca": {"Vzz_1e21_V_per_m2": 1.67, "asymmetry": 0.46, "Vzz_axis": "at right angles to c", "isotope": "43Ca", "quadrupole_coupling_size_MHz": 1.65, "highest_NQR_line_MHz": 0.346}, "Sn": {"Vzz_1e21_V_per_m2": -17.9, "asymmetry": 0.0}, "Ge": {"Vzz_1e21_V_per_m2": -11.2, "asymmetry": 0.34, "isotope": "73Ge", "quadrupole_coupling_size_MHz": 53.2, "highest_NQR_line_MHz": 8.78}}}, "ground_state": {"method": "r²SCAN", "program": "dft", "energy_above_hull_meV_per_atom": 19, "magnetic_order": "none"}, "notes_on_the_results": {"notes": ["At Sn and Ge, a coarser mesh of k-points may change the gradient by up to a quarter, or by 0.04 × 10²¹ V/m² where it is small."]}, "run_times": {"this_property": ["r²SCAN single point with electric field gradients (10 atoms, 1,620 k-points): 17 s on 16 vCPUs (AMD EPYC).", "r²SCAN single point with electric field gradients (10 atoms, 720 k-points): 19 s on 4 vCPUs (AMD EPYC).", "Together these used 5.8 vCPU-minutes."]}}